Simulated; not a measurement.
{"series": "SiBr4* → SiBr3* + Br*, on the clean faces of conductors", "what_changes": "the face", "about": "These values are gathered from the members' own records, and the series may have further members that aren't given here. A pair of members is compared in the methods that have both. The methods disagree on it if two put it in opposite orders, each by more than any stated margin, and it's otherwise too close to tell if one is within that margin. Signs are counted likewise. A percentage is null where the mean size is within the margin. Agreement between methods doesn't show that they're right.", "quantities": [{"quantity": "the reaction's energy, in eV", "methods_and_checks": ["Plane-wave PAW DFT. rev-vdW-DF2 made the structures and vibrations, from starts that learned potentials proposed, and r²SCAN+rVV10, optB88-vdW and RPBE are single points on those structures. optB88-vdW is close kin to rev-vdW-DF2, so their agreement shows little, and RPBE has no dispersion, so it binds large fragments too weakly. A star marks what is adsorbed. Each fragment is alone in its cell on a clean face, where a film that grows is crowded and rough. Energies are electronic, with no zero-point energy unless they say so. Against 9 binding energies of H, O and small molecules on Ru, Rh and Ir, derived from measurements, the mean absolute error was 0.33 eV (29% of the mean size) in rev-vdW-DF2, 0.49 (43%) in r²SCAN+rVV10, 0.33 (29%) in optB88-vdW and 0.29 (25%) in RPBE. In rev-vdW-DF2, all of them were too strong. RPBE's error is mostly that of NH₃ and two alkanes, which it binds too weakly or not at all. In rev-vdW-DF2, 7 differences between them of over 0.2 eV (0.61 on average) were 25% off, and 100% had the right sign. So rev-vdW-DF2 missed our pass mark (0.2 eV and 25%, with differences under 50% off and 85% right in sign). Trends between faces are barely tested. No measured case had a halogen, a precursor or a large ligand, or was on Mo or a compound."], "members": [{"member": "C49-TiSi₂(021)", "note": "SiBr4* is taken as it lands from the gas, with no full bond from its Si to the slab. A form with one may be much lower, and may be the one in which it lands on another face.", "rev-vdW-DF2": -1.4, "r²SCAN+rVV10": -1.52, "optB88-vdW": -1.34, "RPBE": -0.78}, {"member": "C54-TiSi₂(111)", "note": "SiBr4* is taken as it lands from the gas, with no full bond from its Si to the slab. A form with one may be much lower, and may be the one in which it lands on another face.", "rev-vdW-DF2": -1.08, "r²SCAN+rVV10": -0.95, "optB88-vdW": -0.99, "RPBE": -0.58}, {"member": "C54-TiSi₂(131)", "note": "SiBr4* is taken as it lands from the gas, with no full bond from its Si to the slab. A form with one may be much lower, and may be the one in which it lands on another face. SiBr4* has a pose 1.55 eV lower in rev-vdW-DF2 that counts as broken, though its Si–Br distance is only 2.91 Å, so its energy depends on where a bond is taken to end.", "rev-vdW-DF2": -2.86, "r²SCAN+rVV10": -2.94, "optB88-vdW": -2.85, "RPBE": -2.56}, {"member": "HfSi(210)", "note": "SiBr4* is taken as it lands from the gas, with no full bond from its Si to the slab. A form with one may be much lower, and may be the one in which it lands on another face.", "rev-vdW-DF2": -2.45, "r²SCAN+rVV10": -2.43, "optB88-vdW": -2.48, "RPBE": -2.12}, {"member": "Mo₃Si(110)", "note": "SiBr4* is taken as it lands from the gas, with no full bond from its Si to the slab. A form with one may be much lower, and may be the one in which it lands on another face.", "rev-vdW-DF2": -1.62, "r²SCAN+rVV10": -1.47, "optB88-vdW": -1.57, "RPBE": -1.33}, {"member": "Mo₅Si₃(110)", "note": "SiBr4* is taken as it lands from the gas, with no full bond from its Si to the slab. A form with one may be much lower, and may be the one in which it lands on another face.", "rev-vdW-DF2": -1.97, "r²SCAN+rVV10": -1.76, "optB88-vdW": -1.85, "RPBE": -0.79}, {"member": "NbSi₂(10-12)", "note": "SiBr4* is taken as it lands from the gas, with no full bond from its Si to the slab. A form with one may be much lower, and may be the one in which it lands on another face.", "rev-vdW-DF2": -1.55, "r²SCAN+rVV10": -1.49, "optB88-vdW": -1.41, "RPBE": -0.97}, {"member": "TaSi₂(10-12)", "note": "SiBr4* is taken as it lands from the gas, with no full bond from its Si to the slab. A form with one may be much lower, and may be the one in which it lands on another face.", "rev-vdW-DF2": -1.41, "r²SCAN+rVV10": -1.38, "optB88-vdW": -1.27, "RPBE": -0.83}, {"member": "TiSi(210)", "note": "SiBr4* is taken as it lands from the gas, with no full bond from its Si to the slab. A form with one may be much lower, and may be the one in which it lands on another face.", "rev-vdW-DF2": -2.02, "r²SCAN+rVV10": -1.91, "optB88-vdW": -2.01, "RPBE": -1.55}, {"member": "ZrSi₂(021)", "note": "SiBr4* is taken as it lands from the gas, with no full bond from its Si to the slab. A form with one may be much lower, and may be the one in which it lands on another face.", "rev-vdW-DF2": -1.89, "r²SCAN+rVV10": -2.01, "optB88-vdW": -1.81, "RPBE": -1.4}, {"member": "hexagonal MoSi₂(10-11)", "note": "SiBr4* is taken as it lands from the gas, with no full bond from its Si to the slab. A form with one may be much lower, and may be the one in which it lands on another face. Br* moves an atom of the slab by 0.8 Å, so it doesn't simply lie on the face as that was cut. SiBr3* moves an atom of the slab by 1.1 Å, so it doesn't simply lie on the face as that was cut.", "rev-vdW-DF2": -1.1, "r²SCAN+rVV10": -1.24, "optB88-vdW": -1.04, "RPBE": -0.34}, {"member": "tetragonal MoSi₂(110)", "rev-vdW-DF2": -0.6, "r²SCAN+rVV10": -0.62, "optB88-vdW": -0.57, "RPBE": -0.61}, {"member": "tetragonal MoSi₂(112)", "note": "SiBr4* is taken as it lands from the gas, with no full bond from its Si to the slab. A form with one may be much lower, and may be the one in which it lands on another face.", "rev-vdW-DF2": -1.61, "r²SCAN+rVV10": -1.72, "optB88-vdW": -1.63, "RPBE": -1.53}, {"member": "tetragonal WSi₂(112)", "note": "SiBr4* is taken as it lands from the gas, with no full bond from its Si to the slab. A form with one may be much lower, and may be the one in which it lands on another face.", "rev-vdW-DF2": -1.69, "r²SCAN+rVV10": -1.83, "optB88-vdW": -1.69, "RPBE": -1.59}], "agreement": {"margin": 0.05, "all methods but RPBE": {"on_each_member's_sign": {"agree": 14, "disagree": 0}, "on_each_pair's_order": {"agree": 80, "disagree": 3, "too_close_to_tell": 8}}, "all methods": {"on_each_member's_sign": {"agree": 14, "disagree": 0}, "on_each_pair's_order": {"agree": 70, "disagree": 10, "too_close_to_tell": 11}}, "r²SCAN+rVV10 against rev-vdW-DF2": {"on_each_member's_sign": {"agree": 14, "disagree": 0}, "on_each_pair's_order": {"agree": 80, "disagree": 3, "too_close_to_tell": 8}, "mean_difference": -0.00143, "mean_absolute_difference_as_percent_of_the_mean_size": 6.2, "mean_absolute_difference_in_changes_between_members_as_percent_of_their_mean_size": 21.5}, "optB88-vdW against rev-vdW-DF2": {"on_each_member's_sign": {"agree": 14, "disagree": 0}, "on_each_pair's_order": {"agree": 86, "disagree": 0, "too_close_to_tell": 5}, "mean_difference": 0.0529, "mean_absolute_difference_as_percent_of_the_mean_size": 3.6, "mean_absolute_difference_in_changes_between_members_as_percent_of_their_mean_size": 10.2}, "RPBE against rev-vdW-DF2": {"on_each_member's_sign": {"agree": 14, "disagree": 0}, "on_each_pair's_order": {"agree": 74, "disagree": 8, "too_close_to_tell": 9}, "mean_difference": 0.448, "mean_absolute_difference_as_percent_of_the_mean_size": 27.1, "mean_absolute_difference_in_changes_between_members_as_percent_of_their_mean_size": 53.0}}}, {"quantity": "the barrier, as the rise from the reactants to the highest of them, the top and the products, in eV", "methods_and_checks": ["Plane-wave PAW DFT. rev-vdW-DF2 made the structures and vibrations, from starts that learned potentials proposed, and r²SCAN+rVV10, optB88-vdW and RPBE are single points on those structures. optB88-vdW is close kin to rev-vdW-DF2, so their agreement shows little, and RPBE has no dispersion, so it binds large fragments too weakly. A star marks what is adsorbed. Each fragment is alone in its cell on a clean face, where a film that grows is crowded and rough. Energies are electronic, with no zero-point energy unless they say so. Against 15 barriers of small molecules on Ru, Rh, Ir and NiAl, derived from measurements (three are those of functionals that match molecular beams, one of them RPBE), the mean absolute error was 0.41 eV (46% of the mean size) in rev-vdW-DF2, 0.50 (55%) in r²SCAN+rVV10, 0.35 (39%) in optB88-vdW and 0.16 (18%) in RPBE. On average rev-vdW-DF2 put the 7 from the gas 0.56 eV (77%) too low, the 5 splittings on the surface 0.29 eV (31%) too low and the 3 recombinations 0.28 eV (22%) too high. In rev-vdW-DF2, 29 differences between them of over 0.2 eV (0.87 on average) were 58% off, and 86% had the right sign. So rev-vdW-DF2 missed our pass mark (0.2 eV and 25%, with differences under 50% off and 85% right in sign). RPBE met it. Trends between faces are barely tested. No measured case had a halogen, a precursor or a large ligand, or was on Mo or a silicide."]}]}